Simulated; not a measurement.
{"formula": "Ti5CrFe4", "space_group": "P4/mmm", "property": "plasma frequency and Fermi velocity", "method": {"name": "r²SCAN", "program": "The DFT code and BoltzTraP2 26.3.1", "known_error": "In our tests on 28 metals, its plasma frequencies missed the measured ones by 13% in the median and were mostly too high, most of all in the magnets Fe and FeSn, at 1.7 and 2.6 times the measured."}, "notes": ["BoltzTraP2 interpolated the bands from 2604 irreducible k-points. The sums over the Fermi surface are at 300 K, without spin–orbit coupling. The plasma frequency is Drude's, unscreened. All electrons are taken to have one mean free path λ, which isn't calculated. Correlations that make electrons heavier are left out.", "These are the figures of the magnetic order that is given, and can change much with that order.", "The remaining notes are on the crystal's structure and ground state.", "r²SCAN puts the magnetic metals Cr, Fe and Co too low in energy beside many of their compounds, so one that has been made can seem unstable, most of all where that element is among its competing phases.", "r²SCAN can give a metal moments that are too large, or that the real one lacks, and can choose the wrong order."], "caution": "The crystal's structure or ground state is in some doubt; see the notes after the results.", "values": {"plasma_frequency_eV": 3.53, "rms_fermi_velocity_1e5_m_per_s": 3.77, "resistivity_times_mean_free_path_1e-16_ohm_m2": 17.5, "lowest_plasma_frequency_eV": 2.79, "highest_plasma_frequency_eV": 3.84, "resistivity_times_mean_free_path_along_best_axis_1e-16_ohm_m2": 14.2, "resistivity_times_mean_free_path_along_worst_axis_1e-16_ohm_m2": 32.0, "spin_polarisation_of_current_percent": 1}, "structure": {"cell": {"a": 2.951, "c": 14.959}, "sites": [["Ti", "1a", 0, 0, 0], ["Ti", "2g", 0, 0, 0.1966], ["Ti", "2g", 0, 0, 0.3927], ["Cr", "1d", 0.5, 0.5, 0.5], ["Fe", "2h", 0.5, 0.5, 0.0977], ["Fe", "2h", 0.5, 0.5, 0.2933]], "relaxed_in": "r²SCAN", "starting_structure": "a calculated one from the Alexandria database"}, "ground_state": {"method": "r²SCAN", "program": "dft", "energy_above_hull_meV_per_atom": 27, "magnetic_order": "ferromagnetic", "kind_of_order_is_decided_in_this_method": false}, "notes_on_the_results": {"notes": ["The plasma frequency is 3.84 eV in the ab plane and 2.79 along c, with a root mean square of 3.53.", "The resistivity times λ is 14.2 × 10⁻¹⁶ Ω m² in the ab plane and 32.0 along c, with a harmonic mean of 17.5.", "The mean plasma frequency is 2.51 eV for the majority spin and 2.48 eV for the minority spin, which add in squares. In these sums the two spins have 0.10 and 0.33 states per eV and atom, with root-mean-square velocities of 5.54 and 3.03 × 10⁵ m/s. With one relaxation time, the current's spin polarisation is 1%, in favour of the majority spin.", "The remaining notes are on the crystal's structure and ground state.", "The magnetic order is undecided, since the lowest states are too close to rank with confidence."]}, "run_times": {"this_property": ["r²SCAN single point with band energies, 14 runs (10 atoms, 676 k-points, spin-polarised): from 23 s (bands at 77 k-points) to 38 s (bands at 476 k-points) on 16 vCPUs (AMD EPYC), summing to 7.9 min.", "BoltzTraP2, band interpolation and Boltzmann transport, 5 runs (10 atoms): from 5 s (15 bands, 77 irreducible k-points) to 59 s (15 bands, 2,604 irreducible k-points) on 4 vCPUs (AMD EPYC), summing to 91 s.", "Together these used 2.2 vCPU-hours."]}}